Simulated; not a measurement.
{"title": "On HfF₄(100), Ga(NMe₂)₃ hands one NMe₂ to one Hf atom, and leaves with one of the surface's halogen atoms", "sort": "barrier of a ligand exchange", "process": "A model of a step in thermal atomic layer etching. Materials and reagents are varied systematically, so this pair needn't be a known or workable etch.", "equation": "F* + Ga(NMe₂)₃ → NMe₂* + GaF(NMe₂)₂", "notation": "A star marks what is bound to the surface. Each gas is the one written molecule, though some would condense or form dimers, as those of Al and Ga do strongly. NMe₂ is dimethylamide.", "surface": "HfF₄(100). The reacting atom is one of the top Hf atoms, chosen for its low coordination. It starts with 6 F as neighbours, of which 1 F is terminal. Only paths that hand the ligand to that atom were searched.", "series": [{"series": "On fluorides and fluorinated surfaces, Ga(NMe₂)₃ hands one NMe₂ to a metal atom, and leaves with one of the surface's halogen atoms", "what_changes": "the surface", "here": "HfF₄(100)"}, {"series": "On surfaces of HfF₄, Ga(NMe₂)₃ hands one NMe₂ to a metal atom, and leaves with one of the surface's halogen atoms", "what_changes": "the face or the site", "here": "HfF₄(100)"}, {"series": "On HfF₄(100), a reagent hands one NMe₂ to one Hf atom, and leaves with one of the surface's halogen atoms", "what_changes": "the reagent", "here": "Ga(NMe₂)₃"}, {"series": "On HfF₄(100), M(NMe₂)₃ hands one NMe₂ to one Hf atom, and leaves with one of the surface's halogen atoms", "what_changes": "the central atom M", "here": "Ga"}, {"series": "On HfF₄(100), GaL₃ hands one L to one Hf atom, and leaves with one of the surface's halogen atoms", "what_changes": "the ligand L", "here": "NMe₂"}], "method": {"slab": "The slab was cut from the crystal, at r²SCAN+rVV10's lattice, as a stoichiometric and nonpolar one whose ending the learned potential PET-MAD chose. Both its sides were relaxed in r²SCAN+rVV10 before its lowest atoms were held. For this record DFT relaxed all but the 54 held atoms of the slab's 160 (Hf₃₂F₁₂₈), in a periodic cell of 12.51 by 12.51 Å at 104° (1.52 nm²) that is 30 Å high.", "dft": "Plane-wave PAW DFT, with a cutoff of 570 eV (around which the plane waves fade out), the Γ point alone, Gaussian smearing of 0.02 eV and a dipole correction. Each gas is one molecule in a box, at the same cutoff. Structures were converged on r²SCAN+rVV10's own forces, to 0.03 eV/Å unless a doubt says otherwise, by our optimiser, in which a learned potential only chooses the next point. Each energy is then a single point with a search for lower electronic states, magnetic ones included. The values in HSE06-D3(BJ), rev-vdW-DF2, RPBE and ωB97M-V are such single points on r²SCAN+rVV10's structures, and not those methods' own minima or saddles. RPBE has no dispersion term, so can put a state that dispersion binds, as it does a large adsorbed molecule, far too high.", "search": "Paths were searched with the potential PET-MAD (PET-MAD-S 1.6, learned from r²SCAN without spin), with D3(BJ) added. From 45 choices of reacting atoms it relaxed 310 poses with the bonds half made, tried to climb from 61 of them to saddles, and drove the bonds from 20 other starts, and found 41 paths, repeats included. The choices were of these sorts: Ga goes to a terminal F of the same Hf atom; Ga goes to a terminal F that isn't bonded to that Hf atom; Ga goes to a bridging F of the same Hf atom; Ga goes to a bridging F that isn't bonded to that Hf atom. 5 of the lowest paths were then tried in DFT. The record gives one that runs downhill from the gas if there is one, and otherwise the lowest, preferring those without side reactions. Each saddle has a negative curvature in DFT, and was followed down on both sides. A lower path, or another reaction altogether, may exist. Any barrier between the gas and the path's start wasn't searched for in DFT. Where a path's products lie above its saddle, it was ranked mostly by their energy in the potential. The potential also searched for deeper bound states, from about 30 starts in which the ligand had already passed. In r²SCAN+rVV10, none had a rise to the products over 0.1 eV above the path's largest.", "zero_point_terms": "They are harmonic, from the vibrations of 20 atoms at and around the reacting bonds, with all the others held. None is given for a value whose free molecule isn't wholly among those atoms.", "warnings": "The optimiser's points go through the program's interface for dynamics, which can warn of a trajectory's energy whenever the search jumps to an unrelated structure. A real change of electronic state at a given structure shows against its single point, and is then listed as a doubt."}, "known_errors": ["This sort missed our check against the temperatures at which chlorosilanes begin to exchange Cl for F on fluoride powders, which tests only an order. Over 14 cases, the path's highest point over the free reagent in r²SCAN+rVV10 put 16 of 22 like pairs (73%) in the measured order, where the mark was 75% and chance gives 50%. No other reagent or sort of surface was tested. Si(CH₃)₄, which doesn't react, lay above SiCl₄ on 5 of the 5 fluorides that have both values, where the mark was 5 of 6. No single step's measured barrier was found.", "A search with twice the effort and another seed led DFT to a highest saddle or a product over 0.1 eV lower in 8 of 28 repeated cases (by up to 1.19 eV), and to another sort of outcome in 3. On bare oxides alone, it found a lower one in 4 of 7. A finer k-mesh changed 14 cases' energies by 0.003 eV on average (0.4% of their mean size), and by at most 0.01.", "Molecules and crystals passed our check of the changes between like cases, against measured or tabulated enthalpies, which include the vibrations that these energies lack. r²SCAN+rVV10's mean errors, with their shares of the enthalpies' mean size, were 0.17 eV (5%) for 19 sublimations of halides, 0.10 eV (9%) for 13 gaseous dimers and adducts, 0.31 eV (33%) for 9 gas reactions that each exchange two to four F for Cl (half of it from InF₃ alone) and 0.33 eV (35%) for 4 reactions that form gaseous acetylacetonates. In the first two groups its values mostly lie above the enthalpies. On r²SCAN+rVV10's structures the four shares were 4, 8, 50 and 52% in HSE06-D3(BJ); 11, 10, 39 and 46% in rev-vdW-DF2; 43, 42, 41 and 53% in RPBE; 4, 5, 35 and 24% in ωB97M-V.", "Energies are electronic ones, extrapolated to no smearing, with no zero-point, thermal or entropy terms and no spin–orbit coupling. They hold for this slab and coverage, and the slab's size wasn't varied for this case."], "doubts": ["Some of these results are doubtful; see the notes after them."], "reacting_bonds": {"site_and_mechanism": "Ga goes to a bridging F of the same Hf atom", "bonds_to_form": ["N180–Hf30", "Ga161–F117"], "bonds_to_break": ["Ga161–N180"], "bonds_free_to_break_or_stay": ["F117–Hf30"]}, "outcome": "One saddle was found on the path. The step's largest rise is from the adsorbed complex to the products apart.", "values": [{"quantity": "barrier", "definition": "The energy of the saddle less that of the adsorbed complex. The path itself starts 0.33 eV above the latter, and no barrier between those two was calculated.", "eV": {"r²SCAN+rVV10": 0.8, "HSE06-D3(BJ)": 0.85, "rev-vdW-DF2": 0.77, "RPBE": 0.83, "ωB97M-V": 0.79}, "agreement": "The slab's 4 methods with dispersion span 0.08 eV, or 10% of r²SCAN+rVV10's value.", "zero_point_term_to_add_eV": {"r²SCAN+rVV10": 0.0}}, {"quantity": "saddle's energy from the gas", "definition": "The energy of the saddle less that of the reactants apart. It's negative where the saddle lies below the gas's level.", "eV": {"r²SCAN+rVV10": -1.97, "HSE06-D3(BJ)": -1.6, "rev-vdW-DF2": -1.35, "RPBE": 0.86, "ωB97M-V": -1.99}, "agreement": "The slab's 4 methods with dispersion agree on the sign, and span 0.64 eV, or 32% of r²SCAN+rVV10's value. RPBE, without dispersion, has the opposite sign to r²SCAN+rVV10."}, {"quantity": "reverse barrier", "definition": "The energy of the saddle less that of the path's end.", "eV": {"r²SCAN+rVV10": 0.23, "HSE06-D3(BJ)": 0.3, "rev-vdW-DF2": 0.26, "RPBE": 0.46, "ωB97M-V": 0.23}, "agreement": "The slab's 4 methods with dispersion span 0.07 eV, or 30% of r²SCAN+rVV10's value.", "zero_point_term_to_add_eV": {"r²SCAN+rVV10": 0.0}}, {"quantity": "largest rise", "definition": "Each method's own largest rise from one state to a later one, between the reactants and the products, among the states that it calculated. In r²SCAN+rVV10 it's from the adsorbed complex to the products apart.", "eV": {"r²SCAN+rVV10": 2.72, "HSE06-D3(BJ)": 2.39, "rev-vdW-DF2": 2.12, "RPBE": 0.86, "ωB97M-V": 2.77}, "agreement": "The slab's 4 methods with dispersion span 0.65 eV, or 24% of r²SCAN+rVV10's value."}, {"quantity": "adsorption energy", "definition": "The energy of the adsorbed complex less that of the reactants apart. It's negative where the gas binds. That state is a chemically bound adduct, with Ga161–F145 formed. Only places near the reacting sites were searched.", "eV": {"r²SCAN+rVV10": -2.77, "HSE06-D3(BJ)": -2.45, "rev-vdW-DF2": -2.12, "RPBE": 0.02, "ωB97M-V": -2.78}, "agreement": "The slab's 4 methods with dispersion agree on the sign, and span 0.66 eV, or 24% of r²SCAN+rVV10's value."}, {"quantity": "reaction energy", "definition": "The energy of the products apart less that of the reactants apart. It's negative where the step releases energy. The surface after was relaxed from this path's end, and may not be in its lowest form.", "eV": {"r²SCAN+rVV10": -0.05, "HSE06-D3(BJ)": -0.06, "rev-vdW-DF2": 0.01, "RPBE": 0.27, "ωB97M-V": -0.01}, "agreement": "The slab's 4 methods with dispersion lie on both sides of zero, and span 0.07 eV. RPBE, without dispersion, has the opposite sign to r²SCAN+rVV10."}, {"quantity": "reaction energy before anything leaves", "definition": "The energy of the path's end less that of the reactants apart.", "eV": {"r²SCAN+rVV10": -2.2, "HSE06-D3(BJ)": -1.9, "rev-vdW-DF2": -1.61, "RPBE": 0.39, "ωB97M-V": -2.22}, "agreement": "The slab's 4 methods with dispersion agree on the sign, and span 0.61 eV, or 28% of r²SCAN+rVV10's value. RPBE, without dispersion, has the opposite sign to r²SCAN+rVV10."}, {"quantity": "desorption energy of what leaves", "definition": "The energy of the products apart less that of the path's end. It includes the surface's relaxation afterwards, and no barrier to it was searched for.", "eV": {"r²SCAN+rVV10": 2.15, "HSE06-D3(BJ)": 1.84, "rev-vdW-DF2": 1.62, "RPBE": -0.13, "ωB97M-V": 2.21}, "agreement": "The slab's 4 methods with dispersion agree on the sign, and span 0.59 eV, or 27% of r²SCAN+rVV10's value. RPBE, without dispersion, has the opposite sign to r²SCAN+rVV10."}], "rate_constants": {"about": "log₁₀ of rates in s⁻¹ over one saddle at one site, by harmonic transition-state theory. Each takes its method's energies, and r²SCAN+rVV10's quantum vibrations of the atoms that the zero-point terms cover, with those under 50 cm⁻¹ raised to that. The spread is that of the methods with dispersion. It isn't the whole error, since tunnelling, other paths, anharmonic motion and the other atoms' entropy are left out. None is given where a barrier is too low for the theory, or from a molecule that the method binds by under 3kT. They haven't been checked against measurements, and aren't rates of growth or etching.", "tables": [{"of": "From the adsorbed complex over the saddle. The molecule can desorb instead, so this doesn't rank gases by how readily they react. The products lie above this saddle, so the whole step can be far slower.", "rates": [{"celsius": 150, "log10_per_second": {"r²SCAN+rVV10": 2.6, "HSE06-D3(BJ)": 1.9, "rev-vdW-DF2": 3.0, "RPBE": null, "ωB97M-V": 2.7}, "spread_in_decades": 1.1}, {"celsius": 250, "log10_per_second": {"r²SCAN+rVV10": 4.4, "HSE06-D3(BJ)": 3.9, "rev-vdW-DF2": 4.7, "RPBE": null, "ωB97M-V": 4.5}, "spread_in_decades": 0.8}, {"celsius": 350, "log10_per_second": {"r²SCAN+rVV10": 5.7, "HSE06-D3(BJ)": 5.2, "rev-vdW-DF2": 5.9, "RPBE": null, "ωB97M-V": 5.7}, "spread_in_decades": 0.7}]}, {"of": "Backwards from the path's end over the saddle. The molecule can desorb instead, so this doesn't rank gases by how readily they react.", "rates": [{"celsius": 150, "log10_per_second": {"r²SCAN+rVV10": 9.3, "HSE06-D3(BJ)": 8.5, "rev-vdW-DF2": 9.0, "RPBE": null, "ωB97M-V": 9.3}, "spread_in_decades": 0.8}, {"celsius": 250, "log10_per_second": {"r²SCAN+rVV10": 9.9, "HSE06-D3(BJ)": 9.2, "rev-vdW-DF2": 9.6, "RPBE": null, "ωB97M-V": 9.9}, "spread_in_decades": 0.7}, {"celsius": 350, "log10_per_second": {"r²SCAN+rVV10": 10.2, "HSE06-D3(BJ)": 9.7, "rev-vdW-DF2": 10.0, "RPBE": null, "ωB97M-V": 10.2}, "spread_in_decades": 0.5}]}]}, "notes": ["The potential also found a route to the products apart with no saddle, whose top it puts at -0.5 eV, so the gas may be able to leave without crossing this one.", "The bond Ga161–F117 is already made at the path's start, so the reagent is chemically bound there, and any barrier to that bond's forming is unknown."], "states": {"about": "All of these are r²SCAN+rVV10's, unless a key names another method. An atom's number is its place in the cell, and a bonded neighbour is any atom within about 1.3 times the sum of the covalent radii, which at a saddle can be a mere contact. Energies count from the surface before the step, with any arriving gas far away. An imaginary wavenumber is from DFT's curvature along a direction that the optimiser's model gave, so its size is a lower limit. A slab's gap and edges are those of the whole thin slab at its k-points, surface states and underside included, so they aren't the material's own. Where a molecule has no bound empty level, its LUMO is a state of its box. The dipole is the whole cell's, and is positive where its positive end is on top.", "in_order": [{"state": "the surface before the step", "is": "a minimum", "lengths_Å": {"F117–Hf30": 2.02}, "bonded_neighbours_Å": {"Hf30": "F148 1.87, F128 2.01, F134 2.02, F117 2.02, F139 2.04, F109 2.11", "F117": "Hf30 2.02, Hf24 2.19"}, "bader_charges_e": {"Hf30": 2.91, "F117": -0.75}, "gap_eV": {"r²SCAN+rVV10": 6.04, "HSE06-D3(BJ)": 7.61}, "band_edges_from_the_vacuum_eV": {"r²SCAN+rVV10": {"highest_filled": -10.82, "lowest_empty": -4.78}, "HSE06-D3(BJ)": {"highest_filled": -11.98, "lowest_empty": -4.38}}, "dipole_e_Å": 0.0}, {"state": "the arriving gas", "is": "a molecule of GaC₆H₁₈N₃", "lengths_Å": {"Ga161–N180": 1.81}, "bonded_neighbours_Å": {"Ga161": "N162 1.81, N171 1.81, N180 1.81", "N180": "C181 1.44, C182 1.44, Ga161 1.81"}, "bader_charges_e": {"Ga161": 1.65, "N180": -1.27}, "homo_lumo_gap_eV": {"r²SCAN+rVV10": 4.29, "HSE06-D3(BJ)": 4.8}}, {"state": "the adsorbed complex", "is": "a minimum off the path, the lowest that was found with the gas whole, which may lie at another site", "energy_eV": -2.77, "lengths_Å": {"Ga161–N180": 1.83, "N171–Hf30": 2.22, "N162–Hf24": 2.3}, "bonded_neighbours_Å": {"Hf24": "F144 1.93, F118 2.08, F145 2.12, F133 2.14, F117 2.19, F123 2.19, F132 2.19, N162 2.30", "Hf30": "F148 1.96, F134 2.04, F128 2.06, F117 2.07, F139 2.09, F109 2.11, N171 2.22", "Ga161": "N180 1.83, N162 1.96, N171 2.02, F145 2.00", "N162": "C163 1.47, C164 1.49, Ga161 1.96, Hf24 2.30", "N171": "C173 1.48, C172 1.49, Ga161 2.02, Hf30 2.22", "N180": "C182 1.45, C181 1.45, Ga161 1.83"}, "bader_charges_e": {"Hf24": 2.88, "Hf30": 2.86, "Ga161": 1.78, "N162": -1.25, "N171": -1.24, "N180": -1.25, "sum over the atoms from the gas": 0.34}, "gap_eV": {"r²SCAN+rVV10": 1.54, "HSE06-D3(BJ)": 2.66}, "dipole_e_Å": 1.21, "other_bonds_since_the_reactants": "Hf24–N162, Hf30–N171 and F145–Ga161 formed"}, {"state": "the path's start", "is": "a minimum", "energy_eV": -2.44, "lengths_Å": {"N180–Hf30": 2.2, "Ga161–F117": 1.98, "Ga161–N180": 2.01, "F117–Hf30": 2.1}, "other_bonds_since_the_reactants": "Hf24–F148 and Hf24–N171 formed, and Hf24–F117 parted"}, {"state": "the saddle", "is": "a saddle", "energy_eV": -1.97, "lengths_Å": {"N180–Hf30": 2.06, "Ga161–F117": 1.9, "Ga161–N180": 2.7, "F117–Hf30": 2.14}, "angles_deg": {"Ga161–N180–Hf30": 86, "F117–Hf30–N180": 81, "N180–Ga161–F117": 70, "Hf30–F117–Ga161": 108}, "imaginary_wavenumber_per_cm": 78, "bonded_neighbours_Å": {"Hf30": "F148 2.05, F128 2.05, F109 2.07, F139 2.09, F134 2.09, F117 2.14, N180 2.06, C181 2.79", "F117": "Ga161 1.90, Hf30 2.14", "Ga161": "N162 1.80, N171 1.92, F117 1.90, F146 2.25", "N180": "C182 1.46, C181 1.47, Hf30 2.06"}, "bader_charges_e": {"Hf30": 2.83, "F117": -0.75, "Ga161": 1.8, "N180": -1.26}, "gap_eV": {"r²SCAN+rVV10": 1.89, "HSE06-D3(BJ)": 2.99}, "dipole_e_Å": 1.28, "other_bonds_since_the_reactants": "Hf24–F148, Hf24–N171, Hf30–C181 and F146–Ga161 formed, and Hf24–F117 parted"}, {"state": "the path's end", "is": "a minimum", "energy_eV": -2.2, "lengths_Å": {"N180–Hf30": 1.98, "Ga161–F117": 1.87, "Ga161–N180": 3.77, "F117–Hf30": 2.18}, "bonded_neighbours_Å": {"Hf30": "N180 1.98, F148 2.06, F128 2.06, F139 2.10, F134 2.13, F109 2.14, F117 2.18, C181 2.83", "F117": "Ga161 1.87, Hf30 2.18", "Ga161": "N162 1.80, N171 1.91, F117 1.87, F146 1.98", "N180": "C182 1.45, C181 1.46, Hf30 1.98"}, "bader_charges_e": {"Hf30": 2.8, "F117": -0.76, "Ga161": 1.84, "N180": -1.26}, "gap_eV": {"r²SCAN+rVV10": 2.16, "HSE06-D3(BJ)": 3.26}, "dipole_e_Å": 1.32, "other_bonds_since_the_reactants": "Hf24–F148, Hf24–N171, Hf30–C181 and F146–Ga161 formed, and Hf24–F117 parted"}, {"state": "the surface after the step", "is": "a minimum", "lengths_Å": {"N180–Hf30": 1.96}, "bonded_neighbours_Å": {"Hf30": "N180 1.96, F128 2.03, F134 2.05, F148 2.06, F139 2.08, F109 2.15, C181 2.73", "N180": "C182 1.45, C181 1.46, Hf30 1.96"}, "bader_charges_e": {"Hf30": 2.75, "N180": -1.25}, "gap_eV": {"r²SCAN+rVV10": 2.54, "HSE06-D3(BJ)": 3.6}, "band_edges_from_the_vacuum_eV": {"r²SCAN+rVV10": {"highest_filled": -6.7, "lowest_empty": -4.16}, "HSE06-D3(BJ)": {"highest_filled": -7.35, "lowest_empty": -3.76}}, "dipole_e_Å": 0.52, "other_bonds_since_the_reactants": "Hf24–F148 and Hf30–C181 formed"}, {"state": "the leaving gas", "is": "a molecule of GaC₄H₁₂N₂F", "lengths_Å": {"Ga161–F117": 1.76}, "bonded_neighbours_Å": {"F117": "Ga161 1.76", "Ga161": "F117 1.76, N171 1.79, N162 1.79"}, "bader_charges_e": {"F117": -0.75, "Ga161": 1.75}, "homo_lumo_gap_eV": {"r²SCAN+rVV10": 4.14, "HSE06-D3(BJ)": 4.93}}]}, "structures": {"about": "Positions in Å of the reacting groups and the atoms that hold them, with the vacuum along +z. The minima and saddles are r²SCAN+rVV10's. The slab is periodic in its plane, so two bonded atoms may be printed a cell apart.", "the path's start": "Hf24 2.93 2.57 18.01; Hf30 4.28 6.50 17.75; F109 5.46 5.94 16.18; F117 5.64 5.40 18.92; F128 5.81 7.81 18.05; F134 3.45 8.34 17.43; F139 2.91 6.22 16.25; F146 6.91 2.17 18.85; F148 3.56 4.62 17.98; Ga161 4.45 4.94 20.43; N162 5.54 5.17 21.86; C163 5.16 4.85 23.22; C164 6.74 5.97 21.80; H165 4.23 4.27 23.25; H166 5.01 5.76 23.82; H167 5.94 4.25 23.72; H168 7.58 5.44 22.27; H169 6.63 6.93 22.33; H170 7.03 6.19 20.77; N171 3.56 3.21 20.25; C172 4.46 2.22 20.91; C173 2.31 3.24 21.07; H174 5.38 2.10 20.34; H175 3.96 1.25 20.96; H176 4.71 2.54 21.92; H177 2.54 3.40 22.13; H178 1.79 2.28 20.99; H179 1.63 4.02 20.73; N180 3.48 6.58 19.79; C181 2.00 6.59 19.78; C182 3.98 7.73 20.59; H183 1.63 7.54 19.38; H184 1.60 6.49 20.79; H185 1.61 5.76 19.18; H186 3.58 8.66 20.18; H187 5.07 7.77 20.56; H188 3.66 7.63 21.63", "the saddle": "Hf24 2.95 2.50 18.01; Hf30 4.34 6.45 17.78; F109 5.42 6.07 16.05; F117 5.99 5.24 18.41; F128 5.86 7.81 18.01; F134 3.49 8.32 17.38; F139 2.84 6.14 16.36; F146 6.60 2.68 18.80; F148 3.67 4.53 18.03; Ga161 5.44 4.25 19.93; N162 6.68 4.55 21.20; C163 6.40 4.63 22.61; C164 8.00 5.05 20.85; H165 5.40 4.26 22.85; H166 6.46 5.67 22.99; H167 7.12 4.03 23.19; H168 8.77 4.44 21.33; H169 8.14 6.09 21.16; H170 8.16 5.00 19.78; N171 4.00 2.98 20.11; C172 4.59 1.81 20.83; C173 2.98 3.57 21.03; H174 5.34 1.32 20.22; H175 3.79 1.09 21.04; H176 5.03 2.13 21.77; H177 3.43 3.84 22.00; H178 2.20 2.82 21.22; H179 2.52 4.43 20.59; N180 4.09 6.59 19.81; C181 2.65 6.82 19.96; C182 4.87 7.38 20.76; H183 2.41 7.89 19.91; H184 2.26 6.44 20.91; H185 2.08 6.30 19.18; H186 4.67 8.45 20.64; H187 5.94 7.20 20.61; H188 4.62 7.10 21.79", "the path's end": "Hf24 2.96 2.50 18.05; Hf30 4.27 6.45 17.87; F109 5.47 5.98 16.16; F117 5.86 5.18 18.66; F128 5.90 7.68 18.16; F134 3.61 8.34 17.16; F139 2.87 6.11 16.35; F146 6.70 2.51 18.86; F148 3.58 4.52 18.11; Ga161 5.74 3.85 19.97; N162 6.79 4.49 21.29; C163 6.81 3.94 22.63; C164 8.05 5.12 20.93; H165 5.83 3.56 22.92; H166 7.07 4.74 23.35; H167 7.55 3.14 22.76; H168 8.90 4.43 21.00; H169 8.24 5.97 21.60; H170 8.01 5.52 19.92; N171 4.09 2.92 20.15; C172 4.41 1.67 20.91; C173 3.22 3.76 21.03; H174 5.12 1.06 20.37; H175 3.50 1.09 21.06; H176 4.82 1.92 21.90; H177 3.72 3.96 21.99; H178 2.29 3.24 21.23; H179 3.00 4.70 20.54; N180 3.62 6.95 19.68; C181 2.16 6.99 19.68; C182 4.22 7.52 20.86; H183 1.79 8.02 19.76; H184 1.73 6.39 20.49; H185 1.75 6.58 18.75; H186 3.93 8.57 20.98; H187 5.31 7.47 20.79; H188 3.92 6.97 21.76"}, "notes_on_the_results": {"doubts": ["At the path's start F148 has already moved 2.6 Å, and bonded to a new metal atom. That move's saddle wasn't sought, and may be the higher one."]}, "run_times": ["search for a molecule's low forms with the learned potential OrbMol-v2, 2 runs (20 to 28 atoms): 96 to 105 s each on 8 vCPUs (AMD EPYC, Intel Xeon).", "search for the step's paths with the learned potential PET-MAD and D3(BJ) (188 atoms): 16,266 s on 16 vCPUs (AMD EPYC).", "r²SCAN+rVV10 relaxation, with the learned potential PET-MAD choosing the steps, 11 runs (160 to 188 atoms): 63 to 867 s each on 16 vCPUs (AMD EPYC, Intel Xeon).", "r²SCAN+rVV10 single point, with a search for lower electronic states, 14 runs (160 to 188 atoms): 126 to 469 s each on 16 vCPUs (AMD EPYC, Intel Xeon).", "r²SCAN+rVV10 relaxation of a molecule in the DFT code, with the learned potential PET-MAD choosing the steps (28 atoms): 31 s on 16 vCPUs (AMD EPYC).", "r²SCAN+rVV10 single point of a molecule in the DFT code, with a search for lower electronic states, 3 runs (20 to 28 atoms): 36 to 55 s each on 16 vCPUs (AMD EPYC, Intel Xeon).", "r²SCAN+rVV10 search for saddles and their ends in the DFT code, with the learned potential PET-MAD choosing the steps (188 atoms): 3,752 s on 16 vCPUs (AMD EPYC).", "r²SCAN+rVV10 relaxation of a molecule in the DFT code, with the learned potential PET-MAD choosing the steps, 2 runs (20 atoms): 36 to 79 s each on 8 vCPUs (AMD EPYC).", "r²SCAN+rVV10 single point of a molecule in the DFT code, with a search for lower electronic states, 2 runs (20 atoms): 37 to 71 s each on 8 vCPUs (AMD EPYC).", "rev-vdW-DF2 single point of a molecule in the DFT code, with a search for lower electronic states, 3 runs (20 to 28 atoms): 24 to 44 s each on 16 vCPUs (AMD EPYC, Intel Xeon).", "RPBE single point of a molecule in the DFT code, with a search for lower electronic states, 3 runs (20 to 28 atoms): 15 to 16 s each on 16 vCPUs (AMD EPYC).", "HSE06-D3(BJ) single point of a molecule in the DFT code, with a search for lower electronic states, 3 runs (20 to 28 atoms): 10 to 15 s each on one H200.", "ωB97M-V single point of a molecule in the DFT code, with a search for lower electronic states, 3 runs (20 to 28 atoms): 16 to 29 s each on one H200.", "rev-vdW-DF2 single point of a molecule in the DFT code, with a search for lower electronic states (20 atoms): 45 s on 8 vCPUs (AMD EPYC).", "RPBE single point of a molecule in the DFT code, with a search for lower electronic states (20 atoms): 48 s on 8 vCPUs (Intel Xeon).", "HSE06-D3(BJ) single point of a molecule in the DFT code, with a search for lower electronic states (20 atoms): 15 s on one H100.", "ωB97M-V single point of a molecule in the DFT code, with a search for lower electronic states (20 atoms): 19 s on one H100.", "rev-vdW-DF2 single point, with a search for lower electronic states, 3 runs (160 to 168 atoms): 76 to 123 s each on 16 vCPUs (AMD EPYC).", "RPBE single point, with a search for lower electronic states, 3 runs (160 to 168 atoms): 57 to 136 s each on 16 vCPUs (AMD EPYC).", "HSE06-D3(BJ) single point, with a search for lower electronic states (160 atoms): 26 s on one H100.", "ωB97M-V single point, with a search for lower electronic states, 3 runs (160 to 168 atoms): 65 to 79 s each on one H200.", "rev-vdW-DF2 single points on 4 structures in the DFT code, with a search for lower electronic states (188 atoms): 493 s on 16 vCPUs (AMD EPYC).", "RPBE single points on 4 structures in the DFT code, with a search for lower electronic states (188 atoms): 798 s on 16 vCPUs (Intel Xeon).", "HSE06-D3(BJ) single points on 4 structures in the DFT code, with a search for lower electronic states (188 atoms): 137 s on one H100.", "ωB97M-V single points on 4 structures in the DFT code, with a search for lower electronic states (188 atoms): 301 s on one H100.", "r²SCAN+rVV10 force constants by finite differences in the DFT code, 6 runs (28 to 188 atoms): 541 to 11,888 s each on 16 vCPUs (AMD EPYC, Intel Xeon).", "r²SCAN+rVV10 force constants by finite differences in the DFT code (20 atoms): 310 s on 8 vCPUs (Intel Xeon).", "search for bound states with the learned potential PET-MAD and D3(BJ) (188 atoms): 902 s on 16 vCPUs (AMD EPYC).", "HSE06-D3(BJ) single point, with a search for lower electronic states, 2 runs (160 to 168 atoms): 29 to 32 s each on one H200.", "search for low forms with the learned potential PET-MAD and D3(BJ) (168 atoms): 1,663 s on 16 vCPUs (AMD EPYC).", "r²SCAN+rVV10 relaxation of a molecule in the DFT code, with the learned potential OrbMol-v2 choosing the steps, 2 runs (20 to 28 atoms): 26 to 39 s each on 16 vCPUs (AMD EPYC)."]}